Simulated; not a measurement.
{"formula": "Ca3WO6", "space_group": "P2_1/c", "property": "relaxed structure and ground state", "method": {"name": "rVV10", "program": "VASP 6.6.1", "in_general": "The crystal is relaxed with density functional theory in VASP, a plane-wave PAW code, using rVV10, a nonlocal van der Waals functional, with spin. DFT starts from a learned potential's guess (PET-MAD or PET-OMat) where that lies near the starting structure, and from the starting structure too where the guess goes far. A few collinear magnetic orders are tried wherever a moment survives, and the relaxation keeps the starting symmetry unless such an order lowers it. All this is at 0 K, for perfectly ordered crystals, without zero-point energy, spin–orbit coupling or a Hubbard U. VASP gives the energies, forces and stresses, and our own optimiser moves the atoms and the cell, with the stress corrected for the finite cutoff."}, "values": {"volume_Å3_per_atom": 13.13, "density_g_per_cm3": 5.06, "formation_energy_eV_per_atom": -3.051, "band_gap_eV": 3.11, "least_direct_gap_eV": 3.31, "magnetic_order": "none"}, "structure": {"cell": {"a": 5.569, "b": 5.855, "c": 9.765, "beta": 124.42}, "sites": [["Ca", "2a", 0, 0, 0], ["Ca", "4e", 0.2272, 0.0574, 0.7429], ["W", "2d", 0.5, 0, 0.5], ["O", "4e", 0.1632, 0.1757, 0.4492], ["O", "4e", 0.2597, 0.7231, 0.4267], ["O", "4e", 0.392, 0.0562, 0.2742]], "relaxed_in": "rVV10", "starting_structure": "a measured one from the Crystallography Open Database", "before_relaxation": {"space_group": "P2_1/c", "cell": {"a": 5.552, "b": 5.81, "c": 9.728, "beta": 124.61}, "sites": [["Ca", "2a", 0, 0, 0], ["Ca", "4e", 0.2294, 0.0569, 0.7442], ["W", "2d", 0.5, 0, 0.5], ["O", "4e", 0.1676, 0.1755, 0.4505], ["O", "4e", 0.2641, 0.7248, 0.4306], ["O", "4e", 0.387, 0.0526, 0.2746]]}}, "measured": ["Measured at an unlisted temperature: a = 5.552 Å, b = 5.810 Å, c = 9.728 Å and β = 124.61° (Day et al., Journal of Solid State Chemistry, 2011; COD 1563081). The relaxed volume is 1.7% larger. In the measured cell, the relaxed fractional coordinates put every atom within 0.04 Å of its measured place."], "notes_on_the_results": {"notes": ["Relaxed Ca₃WO₆: space group P2_1/c, 20 atoms in the primitive cell, 13.13 Å³ per atom, 5.06 g/cm³", "Neighbours: Ca1 has 6 O (2 at 2.28, 2 at 2.33 and 2 at 2.34 Å) [CaO₆ octahedron, angles 84 to 96°]. Ca2 has 8 O at 2.32 to 3.02 Å [1 more O at 3.42 Å]. W has 6 O (2 at 1.94 and 4 at 1.96 Å) [WO₆ octahedron]. O1 has 1 W at 1.94 Å and 4 Ca (2 at 2.28 to 2.34 and 2 at 2.73 to 2.77 Å). O2 has 1 W at 1.96 Å and 4 Ca (3 at 2.34 to 2.58 and 1 at 3.02 Å). O3 has 1 W at 1.96 Å and 3 Ca (1 at 2.32, 1 at 2.33 and 1 at 2.39 Å). The shortest Ca–Ca distance is 3.25 Å and Ca–W 3.32 Å.", "Formation energy: −3.051 eV per atom, from fcc Ca (space group Fm-3m), bcc W (space group Im-3m) and O₂ molecules.", "Magnetism: no moments survive from a start with parallel spins.", "Band gap (rVV10): 3.11 eV, indirect, from the zone-boundary point k = (0.5, 0, 0) to Γ. The least direct gap is 3.31 eV, at Γ. Here k is in the reciprocal axes of the conventional cell."]}, "run_times": {"this_calculation": ["VASP, rVV10 single point, 2 runs (20 atoms): 1.9 min (24 k-points, spin-polarised, light settings) and 3.5 min (72 k-points) on 32 vCPUs (Intel Xeon).", "The learned potential PET-OMat, finite-difference Hessian to precondition DFT's relaxation (20 atoms): 9 s on 4 vCPUs (Intel Xeon).", "VASP, rVV10 relaxation (20 atoms, 24 k-points, 3 steps): 3.4 min on 32 vCPUs (AMD EPYC).", "VASP, rVV10 single point with band energies (20 atoms, 36 k-points, bands at 148 k-points): 5.2 min on 32 vCPUs (AMD EPYC).", "Together these used 7.4 vCPU-hours."]}}